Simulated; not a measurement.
{"formula": "LaCeBr6", "space_group": "Amm2", "property": "magnetic ground state among collinear orders", "method": {"name": "r²SCAN+rVV10", "program": "dft", "known_error": "On compounds of Ce, Yb and the actinides in our tests, it told rightly whether a magnet has a net moment or is an antiferromagnet in 29 of 41, and gave moments to 30 of 43 that have no magnetic order. Its competing phases and elements may have used any of our builds. Put on one zero, their energies agreed within 0.13 meV per atom in nine of ten, but about one magnetic run in fifty ended in another state."}, "notes": ["The moments are spins alone, and a site's is that within a sphere whose radius is about 0.4 of its atom's shortest bond.", "r²SCAN leaves the 4f electron of trivalent Ce at the Fermi level, which can make an insulator a metal. A partly filled 4f shell has several states in r²SCAN, and a calculation can end in one that is up to 0.1 eV per atom above the lowest.", "The moment on Ce is the spin alone, without the orbital moment, which opposes the spin and is usually larger."], "caution": "Some of these results are doubtful; see the notes after them.", "structure": {"cell": {"a": 9.235, "b": 4.221, "c": 12.494}, "sites": [["La", "2a", 0, 0, 0], ["Ce", "2b", 0.5, 0, 0.4889], ["Br", "2a", 0, 0, 0.6671], ["Br", "2b", 0.5, 0, 0.8247], ["Br", "4c", 0.1872, 0, 0.3879], ["Br", "4c", 0.3153, 0, 0.1011]], "relaxed_in": "r²SCAN+rVV10", "starting_structure": "a calculated one from the Open Quantum Materials Database"}, "values": {"magnetic_order": "antiferromagnetic", "kind_of_order_is_decided_in_this_method": false, "net_moment_μB_per_formula_unit": 0.0, "site_moments_μB": {"Ce": [1.0, -1.0]}, "list_of_orders": [{"order": "the ground state's order (spins opposed in all of the Ce–Ce pairs at 4.23 Å, half at 6.59 Å and half at 9.24 Å)", "energy_meV_per_magnetic_atom": -148}, {"order": "parallel spins", "energy_meV_per_magnetic_atom": 0}, {"order": "spins opposed in all of the Ce–Ce pairs at 4.23 Å, half at 6.59 Å and none at 9.24 Å", "energy_meV_per_magnetic_atom": 3.0}, {"order": "spins opposed in all of the Ce–Ce pairs at 4.23 Å, half at 6.59 Å and all at 9.24 Å", "energy_meV_per_magnetic_atom": 3.2}]}, "ground_state": {"method": "r²SCAN+rVV10", "program": "dft", "energy_above_hull_meV_per_atom": 10}, "notes_on_the_results": {"notes": ["By their coarse meshes of k-points, the list's energies can be several meV off.", "The magnetic order is undecided, since the states that were compared may fill their orbitals differently. The values are for the one that ends lowest. Spins are opposed in all of the Ce–Ce pairs at 4.22 Å.", "This is the lowest state found from eight collinear starts. The list's distances and energies, per Ce, are from rougher runs with fewer k-points, on the structure relaxed from parallel spins. With the two compared states relaxed and with the full k-points, this state lies 147 meV per Ce below parallel spins. The list leaves out further states, from +140 up.", "In our runs on such 4f spins, the parallel order and the best opposed one mostly lie within a few meV, so a difference this large probably comes from another filling of the 4f orbitals. So the order is in doubt.", "Beside the open 4f shell of trivalent Ce, the gap in r²SCAN+rVV10 usually opens at the 4f levels, and one of this size was typically a third of HSE06's in our tests."]}}